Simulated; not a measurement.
{"formula": "CsOH·2H2O", "space_group": "Pca2_1", "property": "point defect", "of": {"defect": "Cl on O's site", "site": ["O", "4a", 0.197, 0.1921, 0.6934]}, "method": {"name": "r²SCAN supercell at one k-point, searched from several starting structures in PBEsol, relaxed in VASP, given its energies by single points in our DFT code, corrected for its size, and set against HSE06's band edges", "program": "VASP 6.6.1 for the supercells' structures, with our DFT code for their energies, our DFT code for the band edges and the permittivity, and pydefect 0.10.1 for the correction", "known_error": "Twenty donors' levels were 0.15 eV from measured ones on average, but the seven deeper than 0.1 eV were 0.4 off and the worst 1.4; formation energies were 0.5 eV off for Schottky and Frenkel pairs, nearly all in halides, and a like calculation of neutral oxygen vacancies was 0.8 eV off. All those tests but the oxygen vacancies' had VASP's energies for the supercells, and not our DFT code's. The cells weren't relaxed again in our DFT code, which would usually change the energies only slightly."}, "notes": ["The remaining notes are on the crystal's structure and ground state.", "The gap in r²SCAN is typically 20 to 30% too narrow, by our tests."], "caution": "Some of these results are doubtful; see the notes after them.", "structure": {"cell": {"a": 13.205, "b": 6.745, "c": 9.038}, "sites": [["Cs", "4a", 0.0797, 0.0623, 0], ["Cs", "4a", 0.154, 0.4028, 0.3882], ["O", "4a", 0.0093, 0.3114, 0.6728], ["O", "4a", 0.0597, 0.6843, 0.7395], ["O", "4a", 0.1255, 0.5251, 0.0047], ["O", "4a", 0.1448, 0.8955, 0.3614], ["O", "4a", 0.197, 0.1921, 0.6934], ["O", "4a", 0.2287, 0.8069, 0.6252], ["H", "4a", 0.0341, 0.7507, 0.2454], ["H", "4a", 0.0439, 0.5447, 0.7108], ["H", "4a", 0.0719, 0.5864, 0.0708], ["H", "4a", 0.108, 0.5795, 0.9071], ["H", "4a", 0.1267, 0.7213, 0.692], ["H", "4a", 0.1232, 0.2265, 0.686], ["H", "4a", 0.1777, 0.8663, 0.4588], ["H", "4a", 0.1962, 0.8669, 0.2844], ["H", "4a", 0.2051, 0.0529, 0.6644], ["H", "4a", 0.2246, 0.707, 0.0889]], "relaxed_in": "r²SCAN", "starting_structure": "a measured one from the Crystallography Open Database"}, "values": {"host_band_gap_eV": 6.43, "stable_charges": [1, -1], "transition_levels": [{"charges": "+1/-1", "above_valence_band_eV": 4.58, "below_conduction_band_eV": 1.85}], "formation_energy_with_fermi_level_at_valence_band_top_eV": {"+1": -2.44, "-1": 6.72}, "formation_energy_with_fermi_level_in_mid_gap_eV": 0.77, "growth_for_these_energies": {"favours_the_defect": "most", "chemical_potentials_from_elements_at_0_K_eV": {"Cl": -2.42, "O": -1.8}, "in_equilibrium_with": ["H₂ gas at 1000 K and 1 bar", "solid CsOH·3H₂O from the Materials Project", "solid CsCl from the Materials Project"]}}, "ground_state": {"method": "r²SCAN", "program": "our DFT code", "energy_above_hull_meV_per_atom": 0, "magnetic_order": "none"}, "notes_on_the_results": {"notes": ["Charges from +1 to −1 were calculated, in a supercell of 144 atoms whose images lie 11.3 Å apart. There, at one mean-value k-point, away from Γ, VASP relaxed 14 defect structures with PBEsol, and then, with r²SCAN, the best at each charge that the defect held. A relaxation stops, often at its first step in the second functional, once it is predicted to gain under 4 meV more in the first or 8 meV in the second, and that gain is counted. One that runs out of steps may have up to 50 meV left. The size correction (after Kumagai and Oba) uses a static permittivity of 6.6 to 10.0 by axis. Of three sites it is on the one that is lowest at a charge of +1, by 0.15 and 0.27 eV in PBEsol. Its other charges were started only there, and on another site its levels may differ. Of the six sites that O has, only three were calculated.", "Aligned by the mean electrostatic potential, HSE06's valence-band top lies 0.82 eV below r²SCAN's, and its conduction-band bottom 0.25 eV above r²SCAN's, whose gap is 5.36 eV with the supercell's settings. Unless it is said below, a deep level stays put while those edges move, so its depth changes by that edge's shift.", "The formation energies and levels are from single points in our DFT code with r²SCAN, at the same k-point, on the structures that VASP relaxed: the perfect cell's and the defect's at charges of +1, 0 and −1, and also as the trapped electron distorts it. The elements' energies are our DFT code's too, as the chemical potentials are. The structures, the spins, the orbitals that decide which states count and the relaxation that follows a capture are VASP's. So are r²SCAN's own gap and band edges above.", "The level (+1/−1) takes more than one electron at once (negative U), and there the charge 0 lies 0.47 eV higher with its electron self-trapped (and its self-interaction taken out).", "At a charge of +1, it has 3 H at 2.01 to 2.24 Å, where O had 2 H at 0.99 Å, and lies 0.3 Å off the site, and one H atom has moved 1.3 Å away from the defect's site. At a charge of −1, it has 5 H at 2.51 to 3.30 Å and 4 Cs at 3.07 to 3.37 Å, where O had 5 H at 0.98 to 3.46 Å and 4 Cs at 3.00 to 3.54 Å, and lies 0.4 Å off the site, and one H atom has moved 2.4 Å away from the defect's site.", "The following capture's numbers are only for information, and aren't settled, since one of its two states is never stable. At a charge of 0 the defect can capture a hole from the valence-band top, which frees 5.05 eV. The atoms then move, by 11.5 amu^½ Å in mass-weighted distance, and give 3.84 eV to phonons, so the emission peaks at 1.21 eV. Of that relaxation, 0.47 eV is the correction for the cell's size, mostly for the ions' polarisation beyond it. The motion and its forces are only those within the cell. By the forces that set off that motion, the phonons' mean energy is 200 meV, and so the Huang–Rhys factor is 19. That makes the band 2.06 eV wide at half its height in the cold, and 2.07 eV at 300 K. The two states' parabolas cross 0.10 eV up, which is the classical barrier to capture without light. Any error in HSE06's gap passes into these energies. This capture is at the level (+1/0), 5.05 eV above the valence-band top and 1.38 eV below the conduction-band bottom. That isn't among the levels above, since the state at a charge of 0 misses being stable by 0.47 eV where it comes nearest. In that state the electron traps itself. It is shared by two O, which close from 3.76 to 3.59 Å and hold 34% and 28% of its orbital. Two other bonds of 0.98 Å, each between one H and one O, lengthen by between 0.18 and 0.32 Å.", "With the Fermi level at the valence-band top, the formation energy is 2.61 eV at a charge of 0. By these runs that charge is never stable.", "Cl₂, H₂ and O₂ are taken as no richer than at 1000 K and 1 bar, and all else is at 0 K. With the Fermi level less than 2.44 eV above the valence-band top its energy is below zero, so it would form until it had pushed the Fermi level back.", "Only the nearest neighbours are listed, so longer bonds may be left out. HSE06 often makes so wide a gap too narrow, by a few tenths of an eV or, in the widest, by over 2 eV, so levels may lie further from one edge or both than is given, and one just inside the true gap may be missed. The edges' error also passes into the formation energies of charged states, and of those with a shallow or localised carrier."]}, "run_times": {"this_property": ["Our DFT code, r²SCAN single point (72 atoms, 12 k-points): 23 s on 16 vCPUs (Intel Xeon).", "Our DFT code, HSE06 single point (72 atoms, 8 k-points): 76 s on 32 vCPUs (AMD EPYC).", "Our DFT code, r²SCAN single point with band energies (72 atoms, 32 k-points, bands at 4 k-points): 21 s on 16 vCPUs (Intel Xeon).", "Our DFT code, r²SCAN DFPT Γ-point phonons, permittivity and Born charges with their ground state (72 atoms, 12 k-points, further k-points of its own for the field's response): 4.8 min on 16 vCPUs (Intel Xeon).", "pydefect, finite-size charge corrections, 23 runs: 2 to 6 s each on 4 vCPUs (AMD EPYC), summing to 71 s.", "Our DFT code, r²SCAN single point, 5 runs (144 atoms, 1 k-point): from 24 s to 75 s (spin-polarised) on 4 vCPUs (Intel Xeon), summing to 3.4 min.", "Our DFT code, r²SCAN single point with band energies (72 atoms, 32 k-points, bands at 12 k-points): 3.8 min on 4 vCPUs (Intel Xeon).", "Its runs, timed or not, include those on the perfect crystal, and any on an element, but not those behind its hull of competing phases."]}}